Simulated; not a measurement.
{"formula": "BaSi7P10", "space_group": "P1", "property": "point defect", "of": {"defect": "P on Si's site", "site": ["Si", "1a", 0.6651, 0.3833, 0.1722]}, "method": {"name": "HSE06 supercell at one k-point, with the atoms held where r²SCAN left them after a search in PBEsol, and corrected for its size", "program": "VASP 6.6.1, with our DFT code for the band gap and the permittivities, and pydefect 0.10.1 for the correction", "known_error": "This sort of defect wasn't checked systematically, but donors' levels deeper than 0.1 eV were 0.3 eV from measured ones on average, and anion vacancies' 0.5 eV."}, "notes": ["Only the nearest neighbours are listed, so longer bonds may be left out."], "caution": "Some of these results are doubtful; see the notes after them.", "structure": {"cell": {"a": 6.218, "b": 8.157, "c": 8.203, "alpha": 106.8, "beta": 98.75, "gamma": 105.32}, "sites": [["Ba", "1a", -0.002, 0.0011, 0.0004], ["Si", "1a", 0.0407, 0.825, 0.4482], ["Si", "1a", 0.2354, 0.586, 0.0878], ["Si", "1a", 0.4145, 0.2986, 0.7394], ["Si", "1a", 0.4861, 0.6427, 0.5236], ["Si", "1a", 0.5692, 0.0114, 0.3634], ["Si", "1a", 0.6651, 0.3833, 0.1722], ["Si", "1a", 0.9463, 0.4645, 0.6196], ["P", "1a", 0.1008, 0.3566, 0.8182], ["P", "1a", 0.2087, 0.7265, 0.6459], ["P", "1a", 0.2784, 0.092, 0.4575], ["P", "1a", 0.3527, 0.4327, 0.2535], ["P", "1a", 0.4493, 0.8453, 0.0837], ["P", "1a", 0.5436, 0.1678, 0.9136], ["P", "1a", 0.6659, 0.554, 0.7262], ["P", "1a", 0.7554, 0.9069, 0.5576], ["P", "1a", 0.8352, 0.255, 0.3486], ["P", "1a", 0.9178, 0.6393, 0.1659]], "relaxed_in": "r²SCAN", "starting_structure": "a calculated one from the Open Quantum Materials Database"}, "values": {"host_band_gap_eV": 1.38, "stable_charges": [1, 0, -1], "transition_levels": [{"charges": "+1/0", "above_valence_band_eV": null, "below_conduction_band_eV": null}, {"charges": "0/-1", "above_valence_band_eV": null, "below_conduction_band_eV": null}]}, "ground_state": {"method": "r²SCAN", "program": "our DFT code", "energy_above_hull_meV_per_atom": 0, "magnetic_order": "none"}, "notes_on_the_results": {"notes": ["Charges from +1 to −1 were calculated, in a supercell of 54 atoms whose images lie 9.6 Å apart. There, at one mean-value k-point, away from Γ, VASP relaxed 13 defect structures with PBEsol, and then, with r²SCAN, the best at each charge that the defect held. A relaxation stops, often at its first step in the second functional, once it is predicted to gain under 4 meV more in the first or 8 meV in the second, and that gain is counted. One that runs out of steps may have up to 50 meV left. The size correction (after Kumagai and Oba) uses a static permittivity of 13.2 to 14.4 by axis. Of three sites it is on the one that is lowest at a charge of +1, by 0.09 and 0.25 eV in PBEsol. Its other charges were started only there, and on another site its levels may differ. Of the seven sites that Si has, only three were calculated.", "VASP then ran HSE06 on three of the defect's structures and on the perfect cell, with the atoms held. Those are the states that were stable in r²SCAN or might become so, and the hybrid hasn't tested any other charge. The valence-band top is the perfect cell's highest level, moved by r²SCAN's step from its k-point to the true top, and the gap of 1.4 eV is HSE06's by our DFT code.", "A carrier is widely spread in the hybrid. In so small a cell its exchange with itself and the size correction then make its level too deep, so that isn't settled.", "As the Fermi level rises through the gap, the defect's charge goes from +1 to 0, then −1. (+1/0) isn't settled, and came out 1.18 eV above the valence-band top and 0.20 eV below the conduction-band bottom. (0/−1) isn't settled, and came out 1.24 eV above the valence-band top and 0.14 eV below the conduction-band bottom.", "Counting from the valence-band top, the study from r²SCAN's energies, in the same gap, has (+1/−1) at 1.19 eV.", "At a charge of +1, it has 4 P at 2.14 to 2.26 Å, where Si had 4 P at 2.19 to 2.30 Å. At a charge of 0, with one unpaired electron and 62% of the atoms' spin on three P, it has 4 P at 2.15 to 2.32 Å, where Si had 4 P at 2.19 to 2.30 Å. At a charge of −1, it has 4 P at 2.17 to 2.45 Å, where Si had 4 P at 2.19 to 2.30 Å, and lies 0.3 Å off the site.", "At a charge of 0 a carrier has a wide orbital, which in so small a cell gains up to 0.12 eV too much by exchange with itself, so it may be bound that much less.", "The remaining notes are on the crystal's structure and ground state.", "At its size, the gap in r²SCAN is typically 20 to 40% too narrow, by our tests, and can be under half the real one."]}, "run_times": {"this_property": ["Our DFT code, r²SCAN single point (18 atoms, 36 k-points): 16 s on 4 vCPUs (AMD EPYC).", "Our DFT code, HSE06 single point with band energies (18 atoms, 45 k-points, bands at 5 k-points): 11 min on 32 vCPUs (AMD EPYC).", "Our DFT code, r²SCAN single point with band energies (18 atoms, 60 k-points, bands at 4 k-points): 9 s on 16 vCPUs (AMD EPYC).", "Our DFT code, r²SCAN DFPT Γ-point phonons, permittivity and Born charges with their ground state (18 atoms, 80 k-points, further k-points of its own for the field's response): 3.5 min on 16 vCPUs (AMD EPYC).", "pydefect, finite-size charge corrections, 14 runs: 1 to 4 s each on 4 vCPUs, summing to 33 s.", "Its runs, timed or not, include those on the perfect crystal, and the semilocal search for the defect's structures."]}}